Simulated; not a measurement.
{"material": "amorphous SiO₂/largely crystalline HfO₂ with an oxide layer of 75% Ti and 25% Ho", "family": "dipole layers between amorphous silica and largely crystalline hafnia", "design": {"dopant": "Ho", "codopant": "Ti", "share": 75}, "added_cations_1e14_per_cm2": {"Ho": 1.81, "Ti": 5.44}, "method": "Learned potentials made this structure. NEP89 quenched the two films, and PET-MAD relaxed them, and then, with every mass set to 25 u, melted the middle of the stack at 5000 K, held it at 3200 K for 4.5 ps, cooled it to 1400 K in 9 ps and then to 100 K, and relaxed it. r²SCAN in our DFT code at 500 eV (PAW, Γ point, dipole correction) then relaxed it for up to 12 steps, towards 0.12 eV/Å. Atoms tagged 0 stayed where the potentials put them, and those tagged 2 moved as one body. The undoped stacks' and crystalline oxides' values were calculated beforehand in our DFT code, with the same PAW files. A threshold shift is the vacuum step of a blank, which is the same stack with a layer of HfO₂, less this stack's. The learned potential is poor for open 4f shells, so it melted Y in place of Ho, and only the DFT relaxation tells the two apart. There Ho is trivalent, with its 4f electrons held in the core, so their levels are left out of the gap.", "check_against_measurements": "This method missed its check: for six elements, differences between mean shifts were 0.32 V off, where 0.25 was allowed and predicting no change gives 0.44. That supports a large change's direction, and not its size. The other quantities are unchecked. No measured shift was compared for Ho. Measured with Ti alone, in other stacks: about +0.25 V for 1 nm of its oxide (Maeng et al., Applied Physics Letters 96, 082905, 2010).", "limits": "There is no silicon channel, gate metal or fixed charge, and the layer was put at the interface by hand. The potentials have no explicit long-range electrostatics. PET-MAD's energies favour large dipoles more than r²SCAN's do, so it probably exaggerates differences between layers. The slab's free faces can set its gap. The melt's height is fixed by an assumed volume for each oxide, which the added thickness mostly repeats.", "note": "This is one small glass. Its step scatters from glass to glass by 0.6 to 1.2 V, depending on the layer, so only the mean of many is a prediction. A state's shares are as our DFT code divides it among the atoms, and another division would give other shares.", "caution": "Some of these results are doubtful; see the notes after them.", "zero_of_the_shifts": "The blank only adds HfO₂ to HfO₂, which should shift nothing, yet its vacuum step lies 0.26 ± 0.05 V from that of the stack with no layer, for an unknown cause. So the zero of these shifts is unsure by about that much, and those from the blank were mostly more negative than the measured ones. This layer's mean shift is negative from the blank and positive from the stack with no layer, so the calculation doesn't show which way it moves a threshold.", "threshold_shift_of_all_cells_V": {"mean": -0.212, "standard_error": 0.063, "cells": 127, "mean_from_the_stack_with_no_layer": 0.057}, "r2SCAN": {"vacuum_step_hafnia_less_silica_eV": -1.778, "slab_gap_eV": 3.429, "highest_filled_state_shares": {"O": 0.96, "Si": 0.03, "Hf": 0.0, "Ti": 0.0, "Ho": 0.01}, "lowest_empty_state_shares": {"O": 0.22, "Si": 0.0, "Hf": 0.04, "Ti": 0.74, "Ho": 0.0}, "threshold_shift_V": 0.549, "largest_force_left_eV_per_angstrom": 0.11, "dopants": {"Ho": {"effective_coordination_number": 3.81, "oxygen_bond_angstrom": 2.141, "share_of_its_oxygens_on_Si": 0.71, "share_of_its_oxygens_on_Hf": 0.29}, "Ti": {"effective_coordination_number": 4.01, "oxygen_bond_angstrom": 1.839, "share_of_its_oxygens_on_Si": 0.32, "share_of_its_oxygens_on_Hf": 0.55}}, "Si_O_Si_bridges": 40, "oxygens_on_one_Si": 16, "O_O_bonds": 0}, "structure_from_the_learned_potentials": {"cell_angstrom": [10.5, 10.5, 29.0], "elements": "O Si O O Si Si O O O O O Si O Si O Si O O Si O O O O Si Si O Si O Si O Si O O O Si Si O O Si O O O Si O Si O Si Si Si O O O Si Si O O O Si O O O O O O O Si O O O O O O O O O Hf Hf O O O O O O O O Hf O O O O O O O Hf O O O O O O Hf Hf O O O O Hf O Hf Hf O O O Hf Hf O O O O Hf O O O Hf O Hf O O O Hf Hf Hf O Hf O Hf O Hf Hf Hf Hf O O Hf O O Ti O O O Ti O O Ti O O O O O O O Ho O Ti Ho Ti Ti", "tags": "10000011001001100010110110111100101010111001000100110000111000100000101021221112222212211222121221111221111112211112122111212222222222111122111111111111111111111111111", "positions_angstrom": [[8.331, 9.494, 9.582], [5.124, 1.172, 6.191], [5.323, 3.706, 8.529], [8.865, 1.651, 5.894], [7.66, 2.62, 6.413], [10.136, 1.412, 6.864], [6.895, 3.446, 12.363], [1.705, 9.589, 10.342], [8.237, 4.099, 6.16], [4.528, 6.225, 8.535], [8.53, 5.556, 15.227], [8.641, 9.618, 8.021], [7.549, 8.554, 5.169], [9.339, 0.561, 14.46], [8.615, 10.102, 15.593], [0.167, 6.698, 8.555], [8.772, 8.165, 7.319], [3.753, 8.69, 8.996], [2.912, 10.002, 9.406], [9.89, 0.076, 7.742], [9.849, 1.235, 10.188], [8.444, 1.404, 19.459], [0.75, 8.021, 7.759], [9.14, 6.793, 11.367], [7.17, 6.304, 15.874], [2.434, 0.303, 8.055], [7.2, 8.793, 10.505], [8.149, 8.06, 11.584], [0.603, 3.499, 11.894], [3.41, 4.514, 10.027], [5.025, 7.752, 8.58], [9.002, 6.321, 5.35], [6.165, 1.727, 10.209], [10.246, 2.674, 7.893], [5.596, 2.75, 13.099], [6.013, 2.256, 8.726], [9.562, 3.709, 12.458], [3.163, 4.462, 7.132], [9.86, 2.67, 9.515], [0.549, 3.531, 10.272], [6.215, 9.814, 11.244], [3.552, 1.296, 5.811], [1.809, 5.321, 6.829], [7.575, 7.694, 16.651], [9.44, 5.14, 6.379], [1.423, 5.681, 8.382], [2.34, 0.419, 6.445], [8.201, 3.965, 11.554], [8.935, 7.883, 5.71], [7.305, 10.165, 7.296], [3.905, 6.432, 12.592], [4.29, 3.67, 12.739], [4.047, 4.688, 8.524], [1.264, 8.144, 6.21], [5.156, 1.198, 7.829], [0.493, 4.634, 6.109], [6.257, 7.817, 9.636], [5.324, 0.641, 11.064], [5.19, 1.282, 12.52], [9.471, 5.82, 7.856], [0.996, 1.225, 6.039], [10.416, 8.448, 5.306], [8.097, 5.561, 11.32], [2.024, 6.709, 5.963], [6.22, 2.295, 5.701], [6.49, 9.203, 6.248], [7.465, 2.416, 8.017], [5.609, 8.139, 7.104], [10.122, 6.986, 10.064], [2.268, 9.375, 5.922], [8.485, 3.403, 10.064], [5.518, 10.246, 5.514], [4.401, 5.04, 23.781], [0.34, 1.615, 20.174], [6.885, 10.288, 22.013], [8.36, 3.289, 23.4], [9.869, 6.845, 19.649], [3.106, 4.6, 19.277], [7.642, 2.413, 16.557], [1.635, 3.285, 22.014], [4.403, 8.537, 23.777], [6.882, 3.29, 22.018], [9.608, 3.297, 21.813], [4.403, 1.538, 23.778], [3.254, 7.891, 15.235], [5.77, 5.04, 22.308], [4.36, 10.291, 21.82], [10.146, 1.845, 15.195], [10.024, 3.577, 17.716], [1.635, 6.785, 22.016], [1.961, 1.533, 23.828], [9.655, 1.541, 23.766], [8.416, 8.994, 18.725], [0.522, 5.036, 22.299], [7.966, 6.458, 19.299], [7.215, 8.54, 23.829], [1.96, 5.033, 23.829], [5.615, 1.605, 20.128], [2.93, 8.218, 19.91], [4.475, 9.583, 17.848], [3.843, 9.922, 19.751], [0.525, 8.535, 22.297], [4.357, 6.791, 21.822], [2.388, 3.199, 16.643], [5.387, 6.866, 18.356], [6.691, 5.16, 16.911], [6.692, 0.863, 15.408], [2.978, 1.217, 19.579], [9.241, 3.505, 16.006], [0.525, 1.535, 22.296], [7.216, 1.538, 23.828], [7.969, 1.184, 13.863], [5.688, 8.887, 20.094], [9.815, 10.396, 19.602], [3.966, 2.852, 19.82], [1.961, 8.537, 23.828], [10.329, 10.244, 13.55], [6.884, 6.788, 22.018], [1.638, 10.286, 22.011], [9.663, 3.19, 19.642], [5.042, 3.198, 18.077], [5.336, 9.908, 15.278], [9.654, 5.041, 23.774], [6.805, 1.985, 18.471], [9.655, 8.537, 23.769], [8.361, 6.787, 23.401], [4.355, 3.294, 21.823], [9.608, 6.79, 21.812], [7.213, 5.038, 23.831], [3.106, 3.284, 23.407], [8.361, 10.287, 23.398], [5.772, 1.538, 22.306], [9.611, 10.289, 21.812], [3.108, 10.285, 23.404], [0.173, 8.594, 20.234], [3.653, 4.461, 17.113], [0.079, 7.232, 17.809], [3.871, 6.498, 19.622], [3.107, 6.785, 23.407], [5.773, 8.539, 22.306], [6.384, 8.749, 18.222], [2.863, 6.34, 17.62], [0.095, 5.029, 20.13], [9.466, 8.808, 16.924], [0.36, 4.495, 14.945], [7.697, 3.778, 19.169], [4.309, 6.611, 14.376], [10.385, 10.3, 17.744], [5.489, 5.095, 20.209], [1.62, 4.679, 12.367], [6.712, 5.331, 18.814], [3.82, 5.158, 15.223], [1.207, 2.135, 12.53], [3.667, 9.675, 15.999], [5.69, 2.485, 14.68], [6.673, 0.23, 17.493], [0.231, 7.502, 15.366], [10.045, 6.649, 12.697], [3.909, 0.426, 10.338], [2.813, 0.518, 15.279], [2.064, 9.061, 17.121], [1.82, 2.325, 14.784], [6.113, 6.655, 14.713], [1.764, 7.465, 16.677], [0.471, 0.21, 11.576], [10.185, 6.068, 14.406], [3.346, 4.886, 11.804]]}, "structure_after_r2SCAN": {"cell_angstrom": [10.5, 10.5, 29.0], "elements": "O Si O O Si Si O O O O O Si O Si O Si O O Si O O O O Si Si O Si O Si O Si O O O Si Si O O Si O O O Si O Si O Si Si Si O O O Si Si O O O Si O O O O O O O Si O O O O O O O O O Hf Hf O O O O O O O O Hf O O O O O O O Hf O O O O O O Hf Hf O O O O Hf O Hf Hf O O O Hf Hf O O O O Hf O O O Hf O Hf O O O Hf Hf Hf O Hf O Hf O Hf Hf Hf Hf O O Hf O O Ti O O O Ti O O Ti O O O O O O O Ho O Ti Ho Ti Ti", "tags": "10000011001001100010110110111100101010111001000100110000111000100000101021221112222212211222121221111221111112211112122111212222222222111122111111111111111111111111111", "positions_angstrom": [[8.307, 9.54, 9.58], [5.124, 1.172, 6.191], [5.323, 3.706, 8.529], [8.865, 1.651, 5.894], [7.66, 2.62, 6.413], [10.136, 1.412, 6.864], [6.913, 3.516, 12.32], [1.703, 9.583, 10.319], [8.237, 4.099, 6.16], [4.528, 6.225, 8.535], [8.777, 5.746, 15.315], [8.641, 9.618, 8.021], [7.549, 8.554, 5.169], [9.707, 0.794, 14.434], [8.973, 10.383, 15.6], [0.167, 6.698, 8.555], [8.772, 8.165, 7.319], [3.753, 8.69, 8.996], [2.917, 10.0, 9.399], [9.89, 0.076, 7.742], [9.919, 1.279, 10.215], [8.783, 1.713, 19.383], [0.75, 8.021, 7.759], [9.161, 6.862, 11.369], [7.405, 6.573, 15.819], [2.434, 0.303, 8.055], [7.188, 8.824, 10.5], [8.13, 8.093, 11.58], [0.695, 3.635, 11.836], [3.449, 4.491, 10.046], [5.025, 7.752, 8.58], [9.002, 6.321, 5.35], [6.169, 1.727, 10.206], [10.246, 2.674, 7.893], [5.645, 2.812, 13.092], [6.013, 2.256, 8.726], [9.658, 3.785, 12.439], [3.163, 4.462, 7.132], [9.892, 2.703, 9.518], [0.579, 3.61, 10.221], [6.191, 9.828, 11.258], [3.552, 1.296, 5.811], [1.809, 5.321, 6.829], [7.875, 7.939, 16.605], [9.44, 5.14, 6.379], [1.423, 5.681, 8.382], [2.34, 0.419, 6.445], [8.266, 4.008, 11.557], [8.935, 7.883, 5.71], [7.305, 10.165, 7.296], [4.156, 6.5, 12.452], [4.257, 3.674, 12.854], [4.047, 4.688, 8.524], [1.264, 8.144, 6.21], [5.156, 1.198, 7.829], [0.493, 4.634, 6.109], [6.255, 7.836, 9.632], [5.316, 0.664, 11.072], [5.215, 1.347, 12.518], [9.471, 5.82, 7.856], [0.996, 1.225, 6.039], [10.416, 8.448, 5.306], [8.155, 5.604, 11.351], [2.024, 6.709, 5.963], [6.22, 2.295, 5.701], [6.49, 9.203, 6.248], [7.465, 2.416, 8.017], [5.609, 8.139, 7.104], [10.126, 7.013, 10.056], [2.268, 9.375, 5.922], [8.517, 3.426, 10.073], [5.518, 10.246, 5.514], [4.705, 5.342, 23.713], [0.666, 1.915, 20.107], [7.189, 10.591, 21.946], [8.664, 3.591, 23.333], [10.174, 7.152, 19.589], [3.432, 4.863, 19.148], [7.983, 2.715, 16.473], [1.939, 3.588, 21.947], [4.707, 8.84, 23.71], [7.186, 3.592, 21.95], [9.912, 3.6, 21.745], [4.707, 1.841, 23.71], [3.588, 8.135, 15.094], [6.074, 5.342, 22.24], [4.665, 10.593, 21.753], [10.58, 2.06, 15.124], [10.433, 3.79, 17.648], [1.94, 7.088, 21.949], [2.265, 1.836, 23.76], [9.959, 1.843, 23.699], [8.769, 9.273, 18.664], [0.826, 5.338, 22.232], [8.267, 6.769, 19.203], [7.519, 8.842, 23.761], [2.264, 5.336, 23.762], [5.956, 1.912, 20.066], [3.264, 8.52, 19.824], [4.814, 9.861, 17.77], [4.186, 10.22, 19.668], [0.829, 8.837, 22.23], [4.661, 7.093, 21.755], [2.808, 3.505, 16.381], [5.693, 7.219, 18.38], [6.721, 5.507, 16.837], [7.056, 1.079, 15.382], [3.312, 1.511, 19.505], [9.654, 3.699, 15.938], [0.83, 1.837, 22.229], [7.52, 1.84, 23.76], [8.34, 1.428, 13.836], [6.044, 9.246, 20.04], [10.152, 10.692, 19.528], [4.302, 3.142, 19.739], [2.265, 8.839, 23.761], [10.648, 10.387, 13.554], [7.188, 7.091, 21.951], [1.942, 10.589, 21.944], [9.999, 3.488, 19.569], [5.364, 3.425, 17.988], [5.735, 10.08, 15.247], [9.958, 5.343, 23.706], [7.143, 2.29, 18.402], [9.96, 8.84, 23.701], [8.665, 7.089, 23.334], [4.66, 3.596, 21.755], [9.912, 7.092, 21.745], [7.518, 5.341, 23.763], [3.41, 3.587, 23.339], [8.666, 10.59, 23.331], [6.077, 1.84, 22.239], [9.915, 10.592, 21.745], [3.412, 10.587, 23.336], [0.492, 8.889, 20.173], [4.069, 4.73, 16.971], [0.448, 7.481, 17.774], [4.16, 6.778, 19.544], [3.411, 7.087, 23.339], [6.078, 8.842, 22.238], [6.724, 9.044, 18.178], [3.248, 6.599, 17.484], [0.402, 5.338, 20.064], [9.82, 9.046, 16.877], [0.629, 4.807, 14.866], [8.045, 4.106, 19.028], [4.665, 6.891, 14.192], [10.768, 10.528, 17.691], [5.793, 5.365, 20.13], [1.694, 4.859, 12.268], [7.003, 5.638, 18.739], [4.25, 5.475, 15.097], [1.387, 2.302, 12.454], [4.045, 9.878, 15.91], [5.884, 2.567, 14.659], [7.012, 0.528, 17.451], [0.49, 7.79, 15.325], [10.094, 6.805, 12.689], [3.888, 0.443, 10.36], [3.201, 0.715, 15.161], [2.419, 9.28, 17.018], [2.265, 2.501, 14.606], [6.476, 6.97, 14.565], [2.104, 7.696, 16.565], [0.666, 0.362, 11.565], [10.366, 6.344, 14.412], [3.449, 4.958, 11.798]]}, "notes_on_the_results": {"known_limit": "Where our DFT code holds a lanthanide's 4f shell in the core, it uses pslibrary's PAW files with an added f projector. That projector was set by agreement with VASP, so a repeat in VASP isn't wholly independent. "}, "run_times": ["melt and quench of 2 cells with the learned potential PET-MAD, 64 runs (167 atoms): 1,998 to 6,622 s each on 4 vCPUs (AMD EPYC, Intel Xeon).", "r²SCAN relaxation in our DFT code, 128 runs (167 atoms): 124 to 1,223 s each on 16 vCPUs (AMD EPYC, Intel Xeon).", "HSE06 single point in our DFT code, 4 runs (167 atoms): 518 to 1,206 s each on 16 vCPUs (AMD EPYC, Intel Xeon)."]}